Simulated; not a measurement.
{"formula": "K4IrO6", "space_group": "R-3c", "property": "magnetic ground state among collinear orders", "method": {"name": "r²SCAN", "program": "dft", "known_error": "On insulators without a U in our tests, it told rightly whether a magnet has a net moment or is an antiferromagnet in 124 of 135, missed measured ordered moments by 0.4 μB on average, and gave an order to 9 of 22 that really have none. Its competing phases and elements may have used any of our builds. Put on one zero, their energies agreed within 0.13 meV per atom in nine of ten, but about one magnetic run in fifty ended in another state."}, "notes": ["The moments are spins alone, and a site's is that within a sphere whose radius is about 0.4 of its atom's shortest bond. That holds only a third to three quarters of a 4d or 5d ion's spin.", "The values with spin–orbit coupling rest on a further run, with no atom moved and the spins started along c. All the others leave it out.", "The magnetic orders were compared without spin–orbit coupling, which is strong on Ir, and can change which is lowest."], "caution": "Some of these results are doubtful; see the notes after them.", "values": {"magnetic_order": "ferromagnetic", "kind_of_order_is_decided_in_this_method": false, "net_moment_μB_per_formula_unit": 1.0, "magnetisation_T": 0.063, "site_moments_μB": {"Ir": 0.31, "O": [0.23, -0.24]}, "with_spin_orbit": {"sizes_of_spin_moments_μB": {"Ir": 0.28, "O": 0.2}, "net_spin_moment_μB_per_formula_unit": 0.89}, "without_it_on_the_same_k_points": {"sizes_of_spin_moments_μB": {"Ir": 0.31, "O": 0.24}, "net_spin_moment_μB_per_formula_unit": 1.0}, "list_of_orders_from_another_structure_or_filling": [{"order": "spins opposed in all of the Ir–Ir pairs at 6.17 Å and none at 6.19 Å", "energy_meV_per_magnetic_atom": -0.5}, {"order": "parallel spins", "energy_meV_per_magnetic_atom": 0}, {"order": "spins opposed in none of the Ir–Ir pairs at 6.17 Å and half at 6.19 Å", "energy_meV_per_magnetic_atom": 2.1}, {"order": "spins opposed in all of the Ir–Ir pairs at 6.17 Å and half at 6.19 Å", "energy_meV_per_magnetic_atom": 2.6}]}, "structure": {"cell": {"a": 10.045, "c": 12.792}, "sites": [["K", "6a", 0, 0, 0.25], ["K", "18e", 0.3564, 0, 0.25], ["Ir", "6b", 0, 0, 0], ["O", "36f", 0.0175, 0.1607, 0.4147]], "relaxed_in": "r²SCAN", "starting_structure": "a calculated one from the Alexandria database"}, "ground_state": {"method": "r²SCAN", "program": "dft", "energy_above_hull_meV_per_atom": 20}, "notes_on_the_results": {"notes": ["By their coarse meshes of k-points, the list's energies can be several meV off.", "The runs in the list of orders had another structure, spin state or filling of the orbitals than the ground state, so their energies don't measure the coupling of its spins.", "The magnetic order is undecided, since the lowest states are too close to rank with confidence. One of them has opposed spins and no net moment, and the values are for another.", "No state is clearly lower than this one, of those found from 16 collinear starts. The list's distances and energies, per Ir, are from rougher runs with fewer k-points, on one structure close to the final one. With the two compared states relaxed and with the full k-points, the best other state lies 0.5 meV per Ir lower. That is so slight that parallel spins are shown by convention. The list leaves out further states, from +5.0 up.", "Parallel spins gain 23 meV per Ir on leaving the crystal's symmetry, under which the electrons share a degenerate level's orbitals equally. That comes from filling some of those orbitals rather than others, together with the distortion, and mostly from the filling if the atoms hardly move.", "A distortion to a lower symmetry strains the crystal by up to 0.4% and shifts atoms by up to 0.07 Å, which is averaged out in the structure that is given. Before that averaging, Ir has 6 O (2 at 1.86 and 4 at 1.89 Å).", "Without a U, the gap in r²SCAN of a compound with moments on an open d shell can be several times too narrow."]}}